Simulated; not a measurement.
{"formula": "SrNiZr2N4", "space_group": "Cmcm", "property": "electric field gradients and quadrupole couplings", "method": {"name": "r²SCAN", "program": "our DFT code", "known_error": "In our tests on 74 crystals, none a known magnet or with a U, 83 quadrupole couplings lay typically 10% from the measured ones, but small ones can be far off, and in four salts with nearly degenerate d orbitals Fe's Mössbauer splittings were mostly 1.6 to 3 times too large."}, "notes": ["The gradients are for atoms at rest. Vzz is the tensor's principal value of largest size. A coupling is the size of eQVzz/h, for the isotope's tabulated quadrupole moment Q (Stone, IAEA, INDC(NDS)-0833, 2021). A site's number counts its element's sites in the structure's order.", "The gradient at Ni is less sure than the known error says. In our repeats of gradients over 0.3 × 10²¹ V/m² that passed our other checks, our DFT code's and VASP's sizes differed by over a quarter at 17 of 48 sites of Ni and 12 of 44 of Ir, against 4% of all others.", "The gradients are those of the magnetic state, whose order, uneven filling of the orbitals or slight distortion can give a site a gradient or an asymmetry that the structure's symmetry forbids. Where it makes a site's atoms differ, the largest is given. An NQR line leaves out the hyperfine field of that order, which would split it.", "The remaining notes are on the crystal's structure and ground state.", "r²SCAN can give a metal moments that are too large, or that the real one lacks, and can choose the wrong order."], "caution": "Some of these results are doubtful; see the notes after them.", "structure": {"cell": {"a": 3.313, "b": 11.103, "c": 11.28}, "sites": [["Sr", "4c", 0, 0.1007, 0.25], ["Ni", "4c", 0, 0.8327, 0.25], ["Zr", "8f", 0, 0.3654, 0.0522], ["N", "4a", 0, 0, 0], ["N", "4c", 0, 0.4212, 0.25], ["N", "8f", 0, 0.259, 0.6059]], "relaxed_in": "r²SCAN", "starting_structure": "a calculated one from the Alexandria database"}, "values": {"sites": {"Sr": {"Vzz_1e21_V_per_m2": -4.74, "asymmetry": 0.25, "isotope": "87Sr", "quadrupole_coupling_size_MHz": 34.9, "highest_NQR_line_MHz": 5.79}, "Ni": {"Vzz_1e21_V_per_m2": -4.34, "asymmetry": 0.1, "isotope": "61Ni", "quadrupole_coupling_size_MHz": 17.0, "highest_NQR_line_MHz": 8.51}, "Zr": {"Vzz_1e21_V_per_m2": 2.48, "asymmetry": 0.28, "isotope": "91Zr", "quadrupole_coupling_size_MHz": 10.5, "highest_NQR_line_MHz": 3.12}, "N1": {"Vzz_1e21_V_per_m2": -1.74, "asymmetry": 0.36, "Vzz_axis": "at 46° to its shortest bond (to Zr)", "isotope": "14N", "quadrupole_coupling_size_MHz": 0.861, "highest_NQR_line_MHz": 0.724}, "N2": {"Vzz_1e21_V_per_m2": -1.98, "asymmetry": 0.91, "Vzz_axis": "along c", "isotope": "14N", "quadrupole_coupling_size_MHz": 0.98, "highest_NQR_line_MHz": 0.957}, "N3": {"Vzz_1e21_V_per_m2": 1.76, "asymmetry": 0.99, "isotope": "14N", "quadrupole_coupling_size_MHz": 0.868, "highest_NQR_line_MHz": 0.865}}}, "ground_state": {"method": "r²SCAN", "program": "our DFT code", "energy_above_hull_meV_per_atom": 18, "magnetic_order": "antiferromagnetic"}, "notes_on_the_results": {"notes": ["By Löwdin's projections, N1's p orbital along the axis of Vzz holds 1.46 electrons, and the two across it 1.41 each on average; N2's p orbital along the axis of Vzz holds 1.47 electrons, and the two across it 1.41 each on average; N3's p orbital along the axis of Vzz holds 1.37 electrons, and the two across it 1.45 each on average. These counts move charge from anions to cations, so they compare only between sites with like neighbours, and to about 0.03 electron. In our tests an imbalance of under 0.2 electron followed the gradient poorly.", "At Sr, Ni and Zr, a coarser mesh of k-points may change the gradient by up to a quarter, or by 0.04 × 10²¹ V/m² where it is small.", "Where the asymmetry is near 1, Vzz's sign and axis say little.", "The remaining notes are on the crystal's structure and ground state.", "Without a U, r²SCAN may turn an insulating nitride with moments into a metal: in our tests HSE06 opened a gap of over 0.3 eV in 12 of 40 such metals."]}, "run_times": {"this_property": ["Our DFT code, r²SCAN single point with electric field gradients, 2 runs (32 atoms, spin-polarised): 49 s (126 k-points) and 90 s (256 k-points) on 16 vCPUs (AMD EPYC).", "Our DFT code, r²SCAN single point (32 atoms, 288 k-points, spin-polarised): 2.0 min on 16 vCPUs (AMD EPYC).", "Together these used 70 vCPU-minutes."]}}